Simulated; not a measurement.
{"formula": "Ni5In3", "space_group": "Cmmm", "property": "magnetic ground state among collinear orders", "method": {"name": "r²SCAN", "program": "dft", "known_error": "On metals of V to Ni other than oxides and halides in our tests, it told rightly whether a magnet has a net moment or is an antiferromagnet in 82 of 96, made strong magnets' net moments 14% too large on average, and gave moments to 13 of 22 that have no magnetic order. Its competing phases and elements may have used any of our builds. Put on one zero, their energies agreed within 0.13 meV per atom in nine of ten, but about one magnetic run in fifty ended in another state."}, "notes": ["The moments are spins alone, and a site's is that within a sphere whose radius is about 0.4 of its atom's shortest bond.", "A label such as Ni2 counts that element's sites, in the structure's order.", "The polarisation is averaged over about 0.1 eV.", "This is the lowest state found from seven collinear starts."], "caution": "Some of these results are doubtful; see the notes after them.", "values": {"magnetic_order": "ferromagnetic", "kind_of_order_is_decided_in_this_method": false, "net_moment_μB_per_formula_unit": 0.23, "magnetisation_T": 0.024, "site_moments_μB": {"Ni2": 0.07, "Ni3": 0.06}, "spin_polarisation_at_fermi_level_percent": 8}, "structure": {"cell": {"a": 6.963, "b": 8.003, "c": 3.993}, "sites": [["Ni", "2a", 0, 0, 0], ["Ni", "4e", 0.25, 0.25, 0], ["Ni", "4h", 0.2678, 0, 0.5], ["In", "2b", 0.5, 0, 0], ["In", "4j", 0, 0.2196, 0.5]], "relaxed_in": "r²SCAN", "starting_structure": "a calculated one from the Alexandria database"}, "ground_state": {"method": "r²SCAN", "program": "dft", "energy_above_hull_meV_per_atom": 105}, "notes_on_the_results": {"notes": ["Its moments are too faint for the states to be ranked, so the kind of order isn't decided.", "DFT often gives a metal weak moments that the real one lacks, so this one's may not be real."]}}